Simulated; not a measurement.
{"formula": "YRhSn2", "space_group": "Cmcm", "property": "Bader charges", "method": {"name": "r²SCAN, with Bader's analysis of the density", "program": "our DFT code", "known_error": "In our tests on over 100 crystals, our DFT code's and VASP's mean charges of an element differed by 0.01 e in the median, and by about 0.3 e at most, in perchlorates, where our DFT code's match a calculation with all the electrons."}, "notes": ["A Bader charge is not an oxidation state: in a salt it's usually smaller, and in an alloy it also counts how the atoms share the space.", "Our own script averages the atoms' charges, and gives any maximum of the density on a bond between two like atoms of a non-metal or metalloid to those atoms.", "Electrons between the atoms, as in an electride, count as an atom's unless the density has a maximum there.", "The values leave out spin–orbit coupling."], "structure": {"cell": {"a": 4.399, "b": 10.888, "c": 7.269}, "sites": [["Y", "4c", 0, 0.0714, 0.25], ["Rh", "4c", 0, 0.8006, 0.25], ["Sn", "8f", 0, 0.3592, 0.0421]], "relaxed_in": "r²SCAN", "starting_structure": "a calculated one from the Alexandria database"}, "values": {"mean_charges_e": {"Y": 1.64, "Rh": -1.21, "Sn": -0.21}, "mean_basin_volumes_Å3": {"Y": 16.5, "Rh": 22.1, "Sn": 24.2}}, "ground_state": {"method": "r²SCAN", "program": "our DFT code", "energy_above_hull_meV_per_atom": 5, "magnetic_order": "none"}, "run_times": {"this_property": ["Our DFT code, r²SCAN single point with Bader charges (8 atoms, 540 k-points): 25 s on 4 vCPUs (AMD EPYC)."]}}